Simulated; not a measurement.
{"formula": "Na3CePu3S8", "space_group": "R-3m", "property": "effective masses", "method": {"name": "r²SCAN+rVV10 without spin–orbit coupling or phonons, as the bare bands' conductivity masses, averaged over each edge's carriers at 300 K", "program": "The DFT code and BoltzTraP2 26.3.1"}, "notes": ["A carrier's mass is the harmonic mean over directions.", "The distance to the next band is the least at one k-point, among the states within 0.1 eV of the edge.", "A density-of-states mass is that of one band with both spins which would hold as many carriers.", "Spin–orbit coupling splits a degenerate valence top, and can make the holes' density-of-states mass lighter.", "The moments are held in their order, which a real crystal may have lost at 300 K. Another order, even of nearly the same energy, can halve or double a heavy mass.", "Values are capped at 50 mₑ. A heavier mass is only rough, and the interpolation's noise can make it far too light.", "In reality an actinide's 5f bands are much changed by spin–orbit coupling and by correlation, which are left out, so the figures for any edge that is made of them are only a rough guide.", "Coordinates of k are in the reciprocal axes of the conventional cell.", "The remaining notes are on the crystal's structure and ground state.", "r²SCAN leaves the 4f electron of trivalent Ce at the Fermi level, which can make an insulator a metal. A partly filled 4f shell has several states in r²SCAN, and a calculation can end in one that is up to 0.1 eV per atom above the lowest.", "A partly filled 5f shell has several states in r²SCAN, and a calculation can end in one that is up to 0.1 eV per atom above the lowest, with another gap and another ranking of the magnetic orders.", "r²SCAN puts the filled 5f levels of plutonium too high and the empty ones too low, so the real gap may be much wider than r²SCAN's.", "r²SCAN+rVV10 can choose the wrong magnetic order, or give one to a crystal that really has none."], "caution": "Some of these results are doubtful; see the notes after them.", "values": {"electron_mass_mₑ": "over 50", "electron_masses_by_direction_mₑ": {"in the ab plane": 50, "along c": "over 50"}, "electron_density_of_states_mass_mₑ": 19, "effective_density_of_conduction_states_at_300_K_per_cm3": 2e+21, "conduction_bottom_at": "zone-boundary point k = (0.5, 0, 0.5)", "distance_to_the_next_conduction_band_of_its_spin_eV": 0.04, "distance_to_the_conduction_bottom_of_the_other_spin_eV": 0.27, "hole_mass_mₑ": 12, "hole_masses_by_direction_mₑ": {"in the ab plane": 8.0, "along c": "over 50"}, "hole_density_of_states_mass_mₑ": 11, "effective_density_of_valence_states_at_300_K_per_cm3": 9.5e+20, "valence_top_at": "zone-boundary point k = (0, 0, 1.5)", "distance_to_the_next_valence_band_of_its_spin_eV": 0.0, "distance_to_the_valence_top_of_the_other_spin_eV": 1.48}, "structure": {"cell": {"a": 8.148, "c": 19.433}, "sites": [["Na", "9d", 0.5, 0, 0.5], ["Ce", "3a", 0, 0, 0], ["Pu", "9e", 0.5, 0, 0], ["S", "6c", 0, 0, 0.2559], ["S", "18h", 0.1696, 0.8304, 0.5911]], "relaxed_in": "r²SCAN+rVV10", "starting_structure": "a calculated one from the Alexandria database"}, "ground_state": {"method": "r²SCAN+rVV10", "program": "dft", "energy_above_hull_meV_per_atom": 34, "magnetic_order": "ferromagnetic", "kind_of_order_is_decided_in_this_method": false}, "notes_on_the_results": {"notes": ["Electrons, whose edge lies at the zone-boundary point k = (0.5, 0, 0.5): 49.7 mₑ in the ab plane and 990 along c, with a harmonic mean of 73. Their density-of-states mass, that of one band with both spins which would hold as many carriers as all their valleys do, is 18.6 mₑ. At the edge's own wavevector, the next band of its spin lies 0.04 eV higher. Among the states within 0.1 eV of the edge, that vertical distance is no smaller. The other spin's edge lies about 0.27 eV higher.", "Holes, whose edge lies at the zone-boundary point k = (0, 0, 1.5): 8.01 mₑ in the ab plane and 200 along c, with a harmonic mean of 11.8. Their density-of-states mass, that of one band with both spins which would hold as many carriers as all their valleys do, is 11.3 mₑ. Two bands of one spin meet at the edge, to within 5 meV. The other spin's edge lies about 1.48 eV lower.", "HSE06 puts the conduction bottom at zone-boundary point k = (0, 0.5, 1), so the electrons' masses may differ from these.", "HSE06 puts the valence top at Γ, so the holes' masses may differ from these.", "The gap of these bands, 0.27 eV, is well under HSE06's, 1.32, so their edges may be other states than the real ones, or have other shapes.", "The conduction band may be cerium's 4f, which r²SCAN misplaces.", "The remaining notes are on the crystal's structure and ground state.", "The ground state's moments on plutonium are the spins alone, without the orbital moments that spin–orbit coupling brings. The real moments on plutonium, and their order, may be quite different, or they may vanish.", "The magnetic order is undecided, since the lowest states are too close to rank with confidence."], "on_the_method": {"known_error": "We have no test on magnets or on bands as narrow as its electrons' and holes', whose masses depend strongly on the functional, and whose real carriers often hop as small polarons."}}, "run_times": {"this_property": ["r²SCAN+rVV10 single point with band energies, 4 runs (15 atoms, 128 k-points, spin-polarised): from 45 s (bands at 137 k-points) to 2.0 min (bands at 19 k-points) on 16 vCPUs, summing to 5.0 min.", "BoltzTraP2, band interpolation and Boltzmann transport (15 atoms, 20 bands, 116 irreducible k-points): 6 s on 4 vCPUs (AMD EPYC).", "Together these used 80 vCPU-minutes."]}}